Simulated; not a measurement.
{"formula": "BaCo(SeO4)2", "space_group": "R-3", "property": "quasiparticle band gap", "method": {"name": "G₀W₀ from r²SCAN, without phonons or spin–orbit coupling, but for the values that name the coupling", "program": "VASP 6.6.1", "known_error": "In our tests on 16 magnetic insulators of 3d metals, G₀W₀ from r²SCAN missed the measured gap, mostly an optical one, by 0.35 eV on average and by 1.1 at worst, and was usually too narrow."}, "notes": ["The d orbitals of Co are filled as in the ground state, but neither r²SCAN nor G₀W₀ has a U.", "The least direct gap is taken within one spin.", "Excitations within a partly filled d shell can absorb light far below this gap.", "VASP gives the quasiparticle levels, in the ground state's magnetic order, and our own scripts extrapolate them in k-points and basis and interpolate them between k-points.", "Coordinates of k are in the reciprocal axes of the conventional cell.", "The remaining notes are on the crystal's structure and ground state.", "r²SCAN+U can choose the wrong magnetic order, or give one to a crystal that really has none."], "caution": "The crystal's structure or ground state is in some doubt; see the notes after the results.", "values": {"band_gap_eV": 4.01, "gap_type": "between opposite spins", "valence_top_at": "zone-boundary point k = (0.5, 0, 0.5)", "conduction_bottom_at": "Γ", "least_direct_gap_eV": 4.2, "least_direct_gap_at": "zone-boundary point k = (0, 0.5, 1)", "numerical_error_eV": 0.09, "band_gap_with_spin_orbit_eV": 4.0, "band_gap_in_r²SCAN_eV": 1.88, "distance_between_the_two_spins'_valence_tops_eV": 1.13, "distance_between_the_two_spins'_conduction_bottoms_eV": 0.11, "quasiparticle_weight_at_valence_top": 0.7, "quasiparticle_weight_at_conduction_bottom": 0.82}, "structure": {"cell": {"a": 5.044, "c": 22.471}, "sites": [["Ba", "3a", 0, 0, 0], ["Co", "3b", 0, 0, 0.5], ["Se", "6c", 0, 0, 0.2415], ["O", "6c", 0, 0, 0.315], ["O", "18f", 0.0143, 0.3562, 0.8881]], "relaxed_in": "r²SCAN+U (U = 2.3 eV on Co)", "starting_structure": "a calculated one from the Alexandria database"}, "ground_state": {"method": "r²SCAN+U", "program": "our DFT code", "energy_above_hull_meV_per_atom": 23, "band_gap_eV": 3.33, "magnetic_order": "ferromagnetic", "kind_of_order_is_decided_in_this_method": false}, "notes_on_the_results": {"notes": ["The valence top is in the minority spin, and the conduction bottom in the other.", "The valence top of the minority spin lies 1.13 eV above the other spin's, and the conduction bottom of the majority spin lies 0.11 eV below the other spin's. The two bottoms lie 0.06 eV apart in r²SCAN+U and 0.40 eV apart in r²SCAN (with the other spin's lower).", "By their charge within the atoms' spheres, the states at the top are 82% Co d, and those at the bottom 28% O p, 17% Se s and 14% O s. Those at the other spin's bottom are 79% Co d. At the k-points that were calculated, the lowest empty level with 35% or more of its charge in d orbitals lies 0.12 eV above the bottom. It has 80% in them, with most on Co. In r²SCAN a d level is the lowest. In these runs r²SCAN's own gap is 1.88 eV, and these two states lie 2.27 eV apart in it. The electrons' permittivity ε∞, in the RPA on r²SCAN's orbitals, is 3.1 on the finest mesh. The quasiparticles' weights Z are 0.70 at the top and 0.82 at the bottom.", "Convergence: meshes of 8 and 16 k-points, with the screening and the empty bands cut off at 100 eV, put the two edge states 3.99 eV apart. Extrapolating the mesh changes that by −0.03 eV, and extrapolating the basis by +0.05 eV. These steps are numerical, and only their sum is G₀W₀'s gap. The basis's effect was found on a coarse mesh, with cutoffs of up to 340 eV, and carried to these states by a fit on their orbitals. The gap's numerical error is about ±0.09 eV, mostly from the basis. The error of the conduction bottoms' distance is about ±0.10 eV.", "With spin–orbit coupling and the spins along c, the gap is 4.00 eV, the two spins' conduction bottoms lie 0.11 eV apart and the lowest empty d level lies 0.13 eV above the bottom. The shifts are those of like states in self-consistent r²SCAN+U, at the edges' k-points and others near them in energy. That run has a U of 4 eV, starts from the collinear filling of the d orbitals, and tries no other.", "The remaining notes are on the crystal's structure and ground state.", "The magnetic order is undecided, since the lowest states are too close to rank with confidence."]}, "run_times": {"this_property": ["VASP, G₀W₀@r²SCAN quasiparticle energies with ground states in r²SCAN+U and r²SCAN, 3 runs (12 atoms, 432 bands, 100 eV screening cutoff, spin-polarised): from 3.5 min (4 k-points) to 7.2 min (2×2×2 k-mesh) on 16 vCPUs, summing to 17 min.", "VASP, G₀W₀@r²SCAN quasiparticle energies with ground states in r²SCAN+U and r²SCAN, 2 runs (12 atoms, 4 k-points, spin-polarised): 21 min (1,632 bands, 260 eV screening cutoff) and 32 min (2,400 bands, 340 eV screening cutoff) on 32 vCPUs.", "VASP, r²SCAN+U band energies with and without spin–orbit coupling, including ground states in r²SCAN+U and r²SCAN (12 atoms, 4 k-points, spin-polarised): 9.0 min on 16 vCPUs (AMD EPYC).", "Together these used 35 vCPU-hours."]}}